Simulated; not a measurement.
{"series": "Permittivity and gap: perovskite ATiO₃ with 2 Ca for A and 2 Hf for Ti in 8 formula units, with its cations in a quasi-random order, stress-free", "what_changes": "A", "about": "These values are gathered from the members' own records, and the series may have further members that aren't given here. A pair of members is compared in the methods that have both. The methods disagree on it if two put it in opposite orders, each by more than any stated margin, and it's otherwise too close to tell if one is within that margin. Signs are counted likewise. A percentage is null where the mean size is within the margin. Agreement between methods doesn't show that they're right.", "quantities": [{"quantity": "1000 over the mean static permittivity", "methods_and_checks": [{"for": ["Ba"], "about": "DFT in VASP at 0 K, in small ordered cells, from structures that the learned potential PET-MAD proposed. Each functional has its own relaxations. A ferroelectric cell's permittivity is that of one frozen domain. So a dopant or strain that makes it more polar can lower it here, and yet raise it at room temperature, by bringing the Curie point nearer. No such permittivity has a check against measurements. Of the checks against measurements that bear on such cells, r²SCAN+rVV10 passed 2 and missed 3, as the members' records say. It missed the check of changes with doping and alloying. A doped cell is one arrangement in one shape of cell, either of which can decide the sign of a change."}, {"for": ["Sr"], "about": "DFT in VASP at 0 K, in small ordered cells, from structures that the learned potential PET-MAD proposed. Each functional has its own relaxations. A ferroelectric cell's permittivity is that of one frozen domain. So a dopant or strain that makes it more polar can lower it here, and yet raise it at room temperature, by bringing the Curie point nearer. No such permittivity has a check against measurements. Of the checks against measurements that bear on such cells, r²SCAN+rVV10 passed 2 and missed 3, as the members' records say. It missed the check of changes with doping and alloying. A doped cell is one arrangement in one shape of cell, either of which can decide the sign of a change. Undoped SrTiO₃ is slightly ferroelectric here in r²SCAN+rVV10 and PBEsol, but not in the LDA, so a change that undoes this can raise its permittivity. The real crystal isn't polar even when cold, because of its ions' quantum motion, which is left out here."}], "members": [{"member": "Ba", "note": "As the cell repeats, its added Ca and Hf atoms form endless rows of sites under 4 Å apart. By formal charges, its ions' shifts give a polarisation in µC/cm² of 28.7 in r²SCAN+rVV10, 31.4 in PBEsol and 28.5 in the LDA. Its own record lists a doubt.", "r²SCAN+rVV10": 20.5, "PBEsol": 19.0, "LDA": 9.9}, {"member": "Sr", "note": "As the cell repeats, its added Ca and Hf atoms form endless rows of sites under 4 Å apart. Its own record lists a doubt."}]}, {"quantity": "the permittivity between fields of ±1 MV/cm along the most polarisable axis", "methods_and_checks": ["DFT in VASP at 0 K, in small ordered cells, from structures that the learned potential PET-MAD proposed. Each functional has its own relaxations. Of the checks against measurements that bear on such cells, r²SCAN+rVV10 passed none and missed 1, as the members' records say. A doped cell is one arrangement in one shape of cell, either of which can decide the sign of a change."], "members": [{"member": "Ba", "note": "As the cell repeats, its added Ca and Hf atoms form endless rows of sites under 4 Å apart. The field switches it in the LDA. Its own record lists a doubt.", "r²SCAN+rVV10": 146.0, "PBEsol": 140.0, "LDA": 134.0}, {"member": "Sr", "note": "As the cell repeats, its added Ca and Hf atoms form endless rows of sites under 4 Å apart. Its own record lists a doubt."}]}, {"quantity": "the gap, in eV", "methods_and_checks": ["DFT in VASP at 0 K, in small ordered cells, from structures that the learned potential PET-MAD proposed. Each functional has its own relaxations, but for the hybrids and any G₀W₀, which are on the r²SCAN+rVV10 structures. Of the checks against measurements that bear on such cells, HSE06 passed 1 and missed none, as the members' records say. A doped cell is one arrangement in one shape of cell, either of which can decide the sign of a change."], "members": [{"member": "Ba", "note": "As the cell repeats, its added Ca and Hf atoms form endless rows of sites under 4 Å apart. Its own record lists a doubt.", "r²SCAN+rVV10": 2.83, "PBEsol": 2.41, "LDA": 2.3, "HSE06": 3.97, "dielectric-dependent hybrid": 4.12}, {"member": "Sr", "note": "As the cell repeats, its added Ca and Hf atoms form endless rows of sites under 4 Å apart. Its own record lists a doubt.", "r²SCAN+rVV10": 2.82, "PBEsol": 2.47, "LDA": 2.39, "HSE06": 3.97, "dielectric-dependent hybrid": 4.09}], "agreement": {"margin": 0.02, "all methods": {"on_each_member's_sign": {"agree": 2, "disagree": 0}, "on_each_pair's_order": {"agree": 0, "disagree": 1}}, "PBEsol against r²SCAN+rVV10": {"on_each_member's_sign": {"agree": 2, "disagree": 0}, "on_each_pair's_order": {"agree": 0, "disagree": 0, "too_close_to_tell": 1}, "mean_difference": -0.385, "mean_absolute_difference_as_percent_of_the_mean_size": 13.6, "mean_absolute_difference_in_changes_between_members_as_percent_of_their_mean_size": null}, "LDA against r²SCAN+rVV10": {"on_each_member's_sign": {"agree": 2, "disagree": 0}, "on_each_pair's_order": {"agree": 0, "disagree": 0, "too_close_to_tell": 1}, "mean_difference": -0.48, "mean_absolute_difference_as_percent_of_the_mean_size": 17.0, "mean_absolute_difference_in_changes_between_members_as_percent_of_their_mean_size": null}, "HSE06 against r²SCAN+rVV10": {"on_each_member's_sign": {"agree": 2, "disagree": 0}, "on_each_pair's_order": {"agree": 0, "disagree": 0, "too_close_to_tell": 1}, "mean_difference": 1.15, "mean_absolute_difference_as_percent_of_the_mean_size": 40.5, "mean_absolute_difference_in_changes_between_members_as_percent_of_their_mean_size": null}, "dielectric-dependent hybrid against r²SCAN+rVV10": {"on_each_member's_sign": {"agree": 2, "disagree": 0}, "on_each_pair's_order": {"agree": 0, "disagree": 0, "too_close_to_tell": 1}, "mean_difference": 1.28, "mean_absolute_difference_as_percent_of_the_mean_size": 45.3, "mean_absolute_difference_in_changes_between_members_as_percent_of_their_mean_size": null}}}]}